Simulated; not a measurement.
{"formula": "ZrRuSi", "space_group": "P-62m", "property": "electron–phonon coupling and superconductivity", "method": {"name": "An attempt at harmonic phonons and their coupling to the electrons by linear response in r²SCAN, without spin–orbit coupling", "program": "dft", "known_error": "In our tests, several metals that have been made had an imaginary phonon in PBEsol, and of the 48 that didn't, three had one in r²SCAN."}, "notes": ["The remaining notes are on the crystal's structure and ground state.", "A real form can lie above another if it is made at high pressure or temperature. DFT can also misrank two forms, as r²SCAN puts rutile above anatase, and hcp Co above bcc."], "structure": {"cell": {"a": 6.681, "c": 3.694}, "sites": [["Zr", "3f", 0.4146, 0, 0], ["Ru", "3g", 0.7559, 0, 0.5], ["Si", "1a", 0, 0, 0], ["Si", "2d", "1/3", "2/3", 0.5]], "relaxed_in": "r²SCAN", "starting_structure": "a measured one from the Crystallography Open Database"}, "values": {"electron_phonon_coupling_lambda": null, "superconducting_temperature_K": null}, "ground_state": {"method": "r²SCAN", "program": "dft", "energy_above_hull_meV_per_atom": 10, "magnetic_order": "none"}, "notes_on_the_results": {"notes": ["No value is given. In r²SCAN it has an imaginary harmonic phonon, of 9.7i meV at q = (0.5, 0, 0.33) in the reciprocal axes of the cell that is given. The crystal may distort, or be held by its atoms' own motion, or the functional may be wrong. In that phonon, Ru has 44% of the atoms' mean square displacement, Si 40% and Zr 17%. That displacement is 54% in the plane of a and b and 46% along c. Of the mean square motion between Ru and its nearest neighbours (Si), 3% is along the bonds and the rest across them.", "The remaining notes are on the crystal's structure and ground state.", "The crystal lies 10 meV per atom above another structure of this formula, one built by analogy with a form of HfRuSi, in space group Ima2."]}, "run_times": {"this_property": ["r²SCAN single point, 2 runs (9 atoms): 12 s (96 k-points) and 26 s (832 k-points) on 4 vCPUs (Intel Xeon).", "r²SCAN relaxation (9 atoms, 360 k-points, 5 steps): 24 s on 4 vCPUs (Intel Xeon).", "r²SCAN DFPT electron–phonon coupling with its ground state, Boltzmann resistivity and Eliashberg equations, stopped early after an imaginary phonon (9 atoms, 324 k-points, 12-point q-mesh): 2.0 min on 60 vCPUs (Intel Xeon).", "Together these used 2.1 vCPU-hours."]}}